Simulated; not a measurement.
{"formula": "Ga2SnCl8", "space_group": "C2/m", "property": "Bader charges", "method": {"name": "r²SCAN+rVV10, with Bader's analysis of the density", "program": "our DFT code", "known_error": "In our tests on over 100 crystals, our DFT code's and VASP's mean charges of an element differed by 0.01 e in the median, and by about 0.3 e at most, in perchlorates, where our DFT code's match a calculation with all the electrons."}, "notes": ["A Bader charge is not an oxidation state: in a salt it's usually smaller, and in an alloy it also counts how the atoms share the space.", "Our own script averages the atoms' charges, and gives any maximum of the density on a bond between two like atoms of a non-metal or metalloid to those atoms.", "The values leave out spin–orbit coupling.", "The remaining notes are on the crystal's structure and ground state.", "The gap of a halide in r²SCAN+rVV10 is typically 25 to 35% too narrow, by our tests."], "caution": "The crystal's structure or ground state is in some doubt; see the notes after the results.", "values": {"mean_charges_e": {"Ga": 1.65, "Sn": 1.39, "Cl": -0.59}, "mean_basin_volumes_Å3": {"Ga": 10.9, "Sn": 22.9, "Cl": 32.0}}, "structure": {"cell": {"a": 12.596, "b": 7.322, "c": 6.787, "beta": 103.71}, "sites": [["Ga", "4i", 0.2033, 0, 0.6799], ["Sn", "2a", 0, 0, 0], ["Cl", "4i", 0.1761, 0, 0.3453], ["Cl", "4i", 0.3774, 0, 0.7898], ["Cl", "8j", 0.1169, 0.2325, 0.7762]], "relaxed_in": "r²SCAN+rVV10", "starting_structure": "a calculated one, made by putting other elements into a structure from the Materials Project or the Crystallography Open Database and relaxing it with the learned potential PET-OMat"}, "ground_state": {"method": "r²SCAN+rVV10", "program": "our DFT code", "energy_above_hull_meV_per_atom": 26, "magnetic_order": "none"}, "notes_on_the_results": {"notes": ["The remaining notes are on the crystal's structure and ground state.", "The crystal's relaxation moved far from the starting structure.", "The crystal lies 26 meV per atom above another structure of this formula, one from Alexandria in space group C2/c."]}, "run_times": {"this_property": ["Our DFT code, r²SCAN+rVV10 single point with Bader charges (11 atoms, 135 k-points): 9 s on 16 vCPUs (Intel Xeon)."]}}